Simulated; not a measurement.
{"formula": "HgGe2S4", "space_group": "I4/m", "property": "relaxed structure and formation energy", "method": {"name": "r²SCAN+rVV10", "program": "our DFT code"}, "notes": ["The values with spin–orbit coupling rest on a further run, with no atom moved. All the others leave it out. In our tests on six compounds, our DFT code and VASP differed by 0.01 eV per atom on average in the coupling's effect on the formation energy.", "The hull is built from a list of measured and predicted phases of these elements, in the same method. Most of those were relaxed by a learned potential and then loosely by DFT, which in a few left the potential's cell as it was.", "Our list of phases has no other structure of this formula, so none was compared.", "The gap in r²SCAN+rVV10 is typically 20 to 30% too narrow, by our tests."], "structure": {"cell": {"a": 8.028, "c": 5.815}, "sites": [["Hg", "2a", 0, 0, 0], ["Ge", "4d", 0, 0.5, 0.25], ["S", "8h", 0.1918, 0.4132, 0]], "relaxed_in": "r²SCAN+rVV10", "before_relaxation": {"source": "a calculated one from the Alexandria database", "space_group": "I4/m", "cell": {"a": 8.846, "c": 5.928}, "sites": [["Hg", "2a", 0, 0, 0], ["Ge", "4d", 0, 0.5, 0.25], ["S", "8h", 0.1775, 0.4284, 0]]}}, "values": {"formation_energy_eV_per_atom": -0.263, "energy_above_hull_meV_per_atom": 79, "cohesive_energy_eV_per_atom": 3.29, "band_gap_eV": 1.53, "gap_is_direct": true, "least_direct_gap_eV": 1.53, "density_g_per_cm3": 4.2, "volume_Å3_per_atom": 26.77, "magnetic_order": "none", "formation_energy_with_spin_orbit_eV_per_atom": -0.25, "band_gap_with_spin_orbit_eV": 1.52, "least_direct_gap_with_spin_orbit_eV": 1.52, "dimensions_of_bonding": 3, "is_polar": false, "nearest_neighbours_Å": {"Ge–S": 2.23, "Hg–S": 3.66}, "neighbours": {"Hg": "12 S (4 at 3.66 and 8 at 3.88 Å) [HgS₁₂ cuboctahedron]", "Ge": "4 S at 2.23 Å [GeS₄ tetrahedron, angles 99 to 115°]", "S": "2 Ge at 2.23 Å (81° apart) and 3 Hg (1 at 3.66 and 2 at 3.88 Å)"}, "shortest_distances_of_other_pairs_Å": {"Ge–Ge": 2.91}, "lowest_mixture_of_other_formulas": [{"formula": "GeS2", "space_group": "I-42d", "share_of_atoms": 0.857, "formation_energy_eV_per_atom": -0.399, "structure_is_from": "the Materials Project"}, {"formula": "Hg", "share_of_atoms": 0.143}], "energy_above_that_mixture_meV_per_atom": 79}, "notes_on_the_results": {"notes": ["DFT reaches this structure both by itself and after a learned potential has taken the relaxation's first steps. No distortion of lower symmetry was looked for, except any that an order of spins or orbitals brings, so the crystal may be unstable against one.", "Through its 12 S, Hg shares faces with 2 Hg, edges with 8 Hg and 8 Ge, and corners with 8 Ge. Through its 4 S, Ge shares edges with 4 Hg and 2 Ge, and corners with 4 Hg.", "The crystal's strongest bonds, judged by their lengths, formed chains before its relaxation, and now form a three-dimensional network. A bond that joins them, Hg–S, has shortened from 4.10 to 3.66 Å.", "The formation energy is relative to solid Hg, diamond Ge and orthorhombic S₈.", "No moments survive from a start with parallel spins.", "The band gap is direct, at the zone-boundary point k = (1, 0, 0). Here k is in the reciprocal axes of the conventional cell."], "on_the_method": {"known_error": "On compounds with a large volume per atom in our tests, it missed measured formation enthalpies by 0.06 eV per atom and volumes by 1.7% on average. Its competing phases and elements may have used any of our builds. Put on one zero, their energies agreed within 0.13 meV per atom in nine of ten, but about one magnetic run in fifty ended in another state."}}, "run_times": {"relaxation_and_ground_state": ["The learned potential PET-MAD, first guess at the structure, which DFT may not use (7 atoms): 12 s on 4 vCPUs (AMD EPYC).", "Our DFT code, r²SCAN+rVV10 single point, 3 runs (7 atoms): from 9 s (45 k-points, spin-polarised) to 10 s (32 k-points) on 4 vCPUs (Intel Xeon), summing to 28 s.", "Our DFT code, r²SCAN+rVV10 relaxation, 4 runs (7 atoms): from 6 s (45 k-points, 2 steps) to 28 s (45 k-points, 8 steps) on 4 vCPUs (Intel Xeon), summing to 59 s.", "Our DFT code, r²SCAN+rVV10 relaxation (7 atoms, 256 k-points, 2 steps): 11 s on 16 vCPUs (Intel Xeon).", "Our DFT code, r²SCAN+rVV10 single point with band energies, 2 runs (7 atoms, 45 k-points): 9 s (bands at 18 k-points) and 14 s (bands at 77 k-points) on 4 vCPUs (Intel Xeon).", "Our DFT code, r²SCAN+rVV10+SOC single point with band energies (7 atoms, 32 k-points, bands at 8 k-points): 20 s on 4 vCPUs (Intel Xeon).", "Together these used 12 vCPU-minutes."]}}